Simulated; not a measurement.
{"formula": "In2O3", "space_group": "R-3c", "property": "point defect", "of": {"defect": "Cl on O's site"}, "method": {"name": "r²SCAN supercell at one k-point, searched from several starting structures in PBEsol, relaxed in VASP, given its energies by single points in our DFT code, corrected for its size, and set against HSE06's band edges", "program": "VASP 6.6.1 for the supercells' structures, with our DFT code for their energies, our DFT code for the band edges and the permittivity, and pydefect 0.10.1 for the correction", "known_error": "Twenty donors' levels were 0.15 eV from measured ones on average, but the seven deeper than 0.1 eV were 0.4 off and the worst 1.4; formation energies were 0.5 eV off for Schottky and Frenkel pairs, nearly all in halides, and a like calculation of neutral oxygen vacancies was 0.8 eV off. All those tests but the oxygen vacancies' had VASP's energies for the supercells, and not our DFT code's. The cells weren't relaxed again in our DFT code, which would usually change the energies only slightly."}, "notes": ["Charges from +1 to −1 were calculated, in a supercell of 60 atoms whose images lie 9.7 Å apart. There, at one mean-value k-point, away from Γ, VASP relaxed eight defect structures with PBEsol, and then, with r²SCAN, the best at each charge that the defect held. A relaxation stops, often at its first step in the second functional, once it is predicted to gain under 4 meV more in the first or 8 meV in the second, and that gain is counted. One that runs out of steps may have up to 50 meV left. The size correction (after Kumagai and Oba) uses a static permittivity of 11.1 to 14.0 by axis.", "The remaining notes are on the crystal's structure and ground state.", "The measured crystal that matches it was made under high pressure, and may be only metastable at normal pressure.", "A real form can lie above another if it is made at high pressure or temperature. DFT can also misrank two forms, as r²SCAN puts rutile above anatase, and hcp Co above bcc.", "The gap of an oxide of Zn, Cd, In or tetravalent Sn in r²SCAN is often half the real one."], "caution": "Some of these results are doubtful; see the notes after them.", "structure": {"cell": {"a": 5.508, "c": 14.561}, "sites": [["In", "12c", 0, 0, 0.143], ["O", "18e", 0.2966, 0, 0.25]], "relaxed_in": "r²SCAN", "starting_structure": "a measured one from the Crystallography Open Database"}, "values": {"host_band_gap_eV": 2.74, "stable_charges": [1, 0], "further_charges_may_be_stable": true, "transition_levels": [{"charges": "+1/0", "above_valence_band_eV": 2.72, "below_conduction_band_eV": 0.02, "kind": "shallow donor"}], "formation_energy_with_fermi_level_at_valence_band_top_eV": {"+1": -1.24, "0": 1.48}, "formation_energy_with_fermi_level_in_mid_gap_eV": 0.13, "growth_for_these_energies": {"favours_the_defect": "most", "chemical_potentials_from_elements_at_0_K_eV": {"Cl": -1.89, "O": -2.96}, "in_equilibrium_with": ["solid InO from Alexandria", "solid InOCl from the Materials Project"]}}, "ground_state": {"method": "r²SCAN", "program": "our DFT code", "energy_above_hull_meV_per_atom": 21, "magnetic_order": "none"}, "notes_on_the_results": {"notes": ["Aligned by the mean electrostatic potential, HSE06's valence-band top lies 0.75 eV below r²SCAN's, and its conduction-band bottom 0.17 eV above r²SCAN's, whose gap is 1.81 eV with the supercell's settings. Unless it is said below, a deep level stays put while those edges move, so its depth changes by that edge's shift.", "The formation energies and levels are from single points in our DFT code with r²SCAN, at the same k-point, on the structures that VASP relaxed: the perfect cell's and the defect's at a charge of +1. The elements' energies are our DFT code's too, as the chemical potentials are. The structures, the spins, the orbitals that decide which states count and the band masses are VASP's. So are r²SCAN's own gap and band edges above.", "The level (+1/0) is shallow: no deeper state of its electron was found by a search that began in PBEsol, and a hydrogen-like model with a calculated band mass of 0.2 free-electron masses binds it by roughly 0.018 eV.", "At a charge of +1, it has 4 In at 2.40 to 2.59 Å, where O had 4 In at 2.13 to 2.26 Å.", "At a charge of −1 the extra electrons spread widely from each of the search's usual starting structures that settled in PBEsol, whose conduction band lies too low. So four distorted starting structures were relaxed again at a k-point where that band lies 1.04 eV higher. None gave a settled structure with those electrons localised in the gap. A DX centre isn't ruled out.", "Cl₂ and O₂ are taken as no richer than at 1000 K and 1 bar, and all else is at 0 K. With the Fermi level less than 1.24 eV above the valence-band top its energy is below zero, so it would form until it had pushed the Fermi level back.", "Only the nearest neighbours are listed, so longer bonds may be left out. HSE06 often makes so wide a gap too narrow, by a few tenths of an eV or, in the widest, by over 2 eV, so levels may lie further from one edge or both than is given, and one just inside the true gap may be missed. The edges' error also passes into the formation energies of charged states, and of those with a shallow or localised carrier.", "The remaining notes are on the crystal's structure and ground state.", "The crystal lies 21 meV per atom above another structure of this formula, a measured one (COD 2310009) in space group Ia-3."]}, "run_times": {"this_property": ["Our DFT code, r²SCAN single point, 3 runs: from 6 s (10 atoms, 4×4×4 k-mesh) to 27 s (60 atoms, 1 k-point, charged cell) on 4 vCPUs (Intel Xeon), summing to 46 s.", "Our DFT code, HSE06 single point with band energies, 2 runs (10 atoms, 4×4×4 k-mesh, bands at 1 k-point): 9 to 13 s each on 16 vCPUs (AMD EPYC).", "Our DFT code, r²SCAN single point with band energies (10 atoms, 196 k-points, bands at 4 k-points): 11 s on 4 vCPUs (Intel Xeon).", "Our DFT code, r²SCAN DFPT Γ-point phonons, permittivity and Born charges with their ground state (10 atoms, 5×5×5 k-mesh, further k-points of its own for the field's response): 52 s on 4 vCPUs (Intel Xeon 6975P-C).", "pydefect, finite-size charge corrections, 7 runs: 2 s each on 4 vCPUs, summing to 14 s.", "Its runs, timed or not, include those on the perfect crystal, and any on an element, but not those behind its hull of competing phases."]}}